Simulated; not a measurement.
{"formula": "TiNiCuGa", "space_group": "F-43m", "property": "Bader charges", "method": {"name": "r²SCAN, with Bader's analysis of the density", "program": "our DFT code", "known_error": "In our tests on over 100 crystals, our DFT code's and VASP's mean charges of an element differed by 0.01 e in the median, and by about 0.3 e at most, in perchlorates, where our DFT code's match a calculation with all the electrons."}, "notes": ["A Bader charge is not an oxidation state: in a salt it's usually smaller, and in an alloy it also counts how the atoms share the space.", "Our own script averages the atoms' charges, and gives any maximum of the density on a bond between two like atoms of a non-metal or metalloid to those atoms.", "Electrons between the atoms, as in an electride, count as an atom's unless the density has a maximum there."], "values": {"mean_charges_e": {"Ti": 1.38, "Ni": -0.8, "Cu": -0.49, "Ga": -0.08}, "mean_basin_volumes_Å3": {"Ti": 9.7, "Ni": 14.3, "Cu": 13.2, "Ga": 13.9}}, "structure": {"cell": {"a": 5.891}, "sites": [["Ti", "4a", 0, 0, 0], ["Ni", "4c", 0.25, 0.25, 0.25], ["Cu", "4d", 0.75, 0.75, 0.75], ["Ga", "4b", 0.5, 0.5, 0.5]], "relaxed_in": "r²SCAN", "starting_structure": "a calculated one from the Open Quantum Materials Database"}, "ground_state": {"method": "r²SCAN", "program": "our DFT code", "energy_above_hull_meV_per_atom": 6, "magnetic_order": "none"}, "run_times": {"this_property": ["Our DFT code, r²SCAN single point with Bader charges (4 atoms, 16×16×16 k-mesh): 20 s on 4 vCPUs (AMD EPYC)."]}}